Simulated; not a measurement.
{"formula": "RbInBr6", "space_group": "P1", "property": "electric field gradients and quadrupole couplings", "method": {"name": "r²SCAN+rVV10", "program": "dft", "known_error": "In our tests on 74 crystals, 83 quadrupole couplings of various elements lay typically 10% from the measured ones, and within 25% four times in five, though small ones can be far off."}, "notes": ["The gradients are for atoms at rest. Vzz is the tensor's principal value of largest size. A coupling is the size of eQVzz/h, for the isotope's tabulated quadrupole moment Q (Stone, IAEA, INDC(NDS)-0833, 2021). A site's number counts its element's sites in the structure's order.", "Spin–orbit coupling is left out, which can move the gradients at and beside In. In our tests it moved some heavy elements' by next to nothing, and Bi's in Bi₂Se₃ by over half.", "The remaining notes are on the crystal's structure and ground state.", "The gap of a halide in r²SCAN+rVV10 is typically 25 to 35% too narrow, by our tests."], "caution": "The crystal's structure or ground state is in some doubt; see the notes after the results.", "structure": {"cell": {"a": 5.562, "b": 6.77, "c": 8.461, "alpha": 93.93, "beta": 73.07, "gamma": 71.31}, "sites": [["Rb", "1a", 0, 0, 0], ["In", "1a", -0.0369, 0.1564, 0.5089], ["Br", "1a", 0.0873, 0.3529, 0.7205], ["Br", "1a", 0.1015, 0.4984, 0.1534], ["Br", "1a", 0.3849, 0.9462, 0.2663], ["Br", "1a", 0.5221, 0.4718, 0.9533], ["Br", "1a", 0.7776, 0.9003, 0.6569], ["Br", "1a", 0.6404, 0.4134, 0.3962]], "relaxed_in": "r²SCAN+rVV10", "starting_structure": "a calculated one from the Open Quantum Materials Database"}, "values": {"sites": {"Rb": {"Vzz_1e21_V_per_m2": -2.1, "asymmetry": 0.55, "isotope": "87Rb", "quadrupole_coupling_size_MHz": 6.79, "highest_NQR_line_MHz": 3.56}, "In": {"Vzz_1e21_V_per_m2": -2.46, "asymmetry": 0.33, "isotope": "115In", "quadrupole_coupling_size_MHz": 45.9, "highest_NQR_line_MHz": 7.59}, "Br1": {"Vzz_1e21_V_per_m2": 28.9, "asymmetry": 0.67, "Vzz_axis": "towards a neighbouring In", "isotope": "79Br", "quadrupole_coupling_size_MHz": 216, "highest_NQR_line_MHz": 116}, "Br2": {"Vzz_1e21_V_per_m2": 94.5, "asymmetry": 0.04, "Vzz_axis": "towards a neighbouring Br", "isotope": "79Br", "quadrupole_coupling_size_MHz": 705, "highest_NQR_line_MHz": 353}, "Br3": {"Vzz_1e21_V_per_m2": 36.7, "asymmetry": 0.14, "Vzz_axis": "towards a neighbouring In", "isotope": "79Br", "quadrupole_coupling_size_MHz": 274, "highest_NQR_line_MHz": 137}, "Br4": {"Vzz_1e21_V_per_m2": 93.5, "asymmetry": 0.08, "Vzz_axis": "towards a neighbouring Br", "isotope": "79Br", "quadrupole_coupling_size_MHz": 698, "highest_NQR_line_MHz": 349}, "Br5": {"Vzz_1e21_V_per_m2": 38.2, "asymmetry": 0.13, "Vzz_axis": "towards a neighbouring In", "isotope": "79Br", "quadrupole_coupling_size_MHz": 285, "highest_NQR_line_MHz": 143}, "Br6": {"Vzz_1e21_V_per_m2": 32.4, "asymmetry": 0.48, "Vzz_axis": "towards a neighbouring In", "isotope": "79Br", "quadrupole_coupling_size_MHz": 242, "highest_NQR_line_MHz": 126}}}, "ground_state": {"method": "r²SCAN+rVV10", "program": "dft", "energy_above_hull_meV_per_atom": 44, "magnetic_order": "none"}, "notes_on_the_results": {"notes": ["By Löwdin's projections, Br2's p orbital along the axis of Vzz holds 1.15 electrons, and the two across it 1.97 each on average; Br4's p orbital along the axis of Vzz holds 1.16 electrons, and the two across it 1.97 each on average; Br5's p orbital along the axis of Vzz holds 1.58 electrons, and the two across it 1.92 each on average. These counts move charge from anions to cations, so they compare only between sites with like neighbours, and to about 0.03 electron. In our tests such counts followed large changes of a gradient, but not always those of about 10%.", "The remaining notes are on the crystal's structure and ground state.", "The crystal's relaxation moved far from the starting structure."]}, "run_times": {"this_property": ["r²SCAN+rVV10 single point with electric field gradients (8 atoms, 140 k-points): 16 s on 16 vCPUs (Intel Xeon).", "r²SCAN+rVV10 single point (8 atoms, 140 k-points): 26 s on 16 vCPUs (Intel Xeon).", "Together these used 11 vCPU-minutes."]}}